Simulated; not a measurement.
{"formula": "Ba2CaSb2", "space_group": "Ibam", "property": "band gap under pressure", "method": {"name": "r²SCAN+rVV10, from cells of slightly less and more volume with the shape and atoms relaxed, at 0 K", "program": "dft", "known_error": "In our tests of r²SCAN on nine mostly stiff crystals without moments, the gap's dE/d ln V was on average 1.0 eV from the measured one and its dE/dP 7 meV per GPa, though a soft crystal's error per GPa can be many times that."}, "notes": ["The slopes leave out spin–orbit coupling, which can change them.", "The remaining notes are on the crystal's structure and ground state.", "Without spin–orbit coupling, a narrow gap in r²SCAN+rVV10 of a compound of Sb, Te, Hg or Tl can be too wide as well as too narrow."], "values": {"gap_slope_with_pressure_meV_per_GPa": -67.6, "gap_slope_with_log_volume_eV": 1.99, "least_direct_gap_slope_with_log_volume_eV": 1.99, "hydrostatic_bulk_modulus_GPa": 29.4}, "structure": {"cell": {"a": 8.296, "b": 13.896, "c": 7.213}, "sites": [["Ba", "8j", 0.1546, 0.3558, 0], ["Ca", "4a", 0, 0, 0.25], ["Sb", "8j", 0.2383, 0.112, 0]], "relaxed_in": "r²SCAN+rVV10", "starting_structure": "a calculated one from the Open Quantum Materials Database"}, "ground_state": {"method": "r²SCAN+rVV10", "program": "dft", "energy_above_hull_meV_per_atom": 30, "band_gap_eV": 0.9, "band_gap_with_spin_orbit_eV": 0.84, "magnetic_order": "none"}, "notes_on_the_results": {"notes": ["With 2% less and more volume (steps of 0.02 in ln V), and the shape and atoms relaxed, the pressure changes by +0.61 and −0.57 GPa, which is a bulk modulus of 29.4 GPa. Each 1% of volume changes a by 0.50%, b by 0.17% and c by 0.33%.", "The r²SCAN+rVV10 gap changes by −41 meV when squeezed and by +39 meV when stretched, so dE/d ln V is 1.99 eV and dE/dP is −67.6 meV per GPa.", "The gap stays direct, so the least direct gap has nearly the same slope.", "The remaining notes are on the crystal's structure and ground state.", "Another structure of this formula, one from Alexandria in space group P2_1/c, lies 16 meV per atom below the crystal."]}, "run_times": {"this_property": ["r²SCAN+rVV10 relaxation in a fixed cell, 8 runs (10 atoms, 5×5×5 k-mesh): from 8 s (1 step) to 16 s (3 steps) on 16 vCPUs (AMD EPYC), summing to 92 s.", "r²SCAN+rVV10 single point with band energies (10 atoms, 72 k-points, bands at 26 k-points): 8 s on 16 vCPUs (AMD EPYC).", "r²SCAN+rVV10 single point with band energies, 2 runs (10 atoms, 32 k-points, bands at 26 k-points): 15 to 16 s each on 4 vCPUs (AMD EPYC).", "Together these used 29 vCPU-minutes."]}}